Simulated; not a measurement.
{"property": "binding energies and charge levels of a defect pair", "host": "wurtzite GaN", "formula": "GaN", "space_group": "P6_3mc", "defect": "Li on a site of Ga next to an interstitial F", "symbol": "Li_Ga–F_i", "method": "The defects' values and the gaps are calculated by DFT, and not measured. The main ones are the hybrid HSE06's, with r²SCAN's beside them where those were obtained. The program is the DFT code, a plane-wave PAW code, at 420 eV, with one mean-value k-point in each supercell. In every functional the cell is held at r²SCAN's lattice, and the host's sites and the distances between them are r²SCAN's. At each charge r²SCAN relaxed many starts in the small cell (sites, bonds made or broken, spins and random moves), and the best of those in the main cell. HSE06 then relaxed the best few at the charges that might be stable, with further starts where a carrier might settle on one atom. Charged cells have Kumagai and Oba's correction (Phys. Rev. B 89, 195205), by our own code, with the static permittivity. Band edges are the perfect crystal's in the same functional, a hybrid's from a coarse mesh plus r²SCAN's change to a fine one, and they aren't shifted to the measured gap. As a check of the size, r²SCAN's lowest structures were relaxed again in the large cell. There is no spin–orbit coupling, dispersion term or vibrational energy. Each run's spin is collinear and fixed. Open shells with no net spin were tried only on dangling bonds in a covalent crystal, or where some moments had turned over by themselves. Holes on separate anions were mostly tried only with parallel spins, so their net spin is undecided.", "known_error": "Against 60 measured levels of pairs, most of them in Si and none a deep one in an oxide, this method's HSE06 missed by 0.09 eV on average and by at most 0.42, so close levels or spins may be in the wrong order, and 14 of the 60 came out metastable or at or beyond a band's edge. Against 18 measured binding energies HSE06 missed by 0.21 eV on average and by at most 0.74, nearly always binding too strongly. Other functionals' values weren't checked against measurements. Levels in wide-gap oxides and nitrides are probably less sure, since they move with the share of exact exchange. The large cell moved about 95% of r²SCAN's levels and bindings by 0.09 eV or less, though it tends to move a layered host's further. Searching 61 defects again, with three times the random moves, found a lower state in HSE06 for 5 of them, by 0.2 to 0.5 eV, and at 7 of 183 stable charges.", "definitions": "The two parts are nearest neighbours of their kinds of site, and an interstitial lies beside its partner or on an atom beside it. A binding energy is the separate parts' energy less the pair's, so it's positive where they attract. At a fixed charge the parts share it in the cheapest way that their counted states allow, which may leave a hole (h⁺) or an electron (e⁻) to the crystal. At a given Fermi level each has its own stable charge, and electrons come and go at that level. A neutral defect is the lowest of its neutral state and its charged ones with their carriers given to the crystal, at the band's edge or self-trapped. Each charge has the lowest sites, shape and spin that were found for it, so a level may join states on unlike sites. Levels are thermodynamic. Stable charges, structures and unlabelled values are HSE06's. A level at or just beyond an edge is of a localised state, and may lie inside the real gap, above all where HSE06's is too narrow. Another functional's values are for the same charges, from its own valence band, and may lie outside its own gap. They're left out where no such state was obtained in it, or its lowest isn't counted. A state isn't counted if a carrier has over 30% of its weight spread on the far half of the atoms, so shallow, hydrogen-like levels are missing, and such a donor or acceptor shows as charged across the gap. Nor is one in which the host breaks down at an extreme charge, by joining its anions with more holes than the parts bring or by further atoms leaving their sites, though most that have a milder charge's shape do count, as do most pairs with v_O at +2. Such states weren't searched in full. A state's energy is its cell's less the perfect cell's, with its electrons exchanged at the valence band's top and no reservoir for its atoms. Its nearest atoms are in Å from its middle. An atom's moment is the spin in its share of the cell, which can be a neighbour's dangling bond's. A small v is a vacancy.", "notes_with_values_in_HSE06_unless_they_name_another_method": ["Some of these results are doubtful; see the notes after them."], "band_gap_eV": {"HSE06": 3.2, "r2SCAN": 2.35}, "binding_energies": {"at_fixed_charge": [{"reaction": "Li_Ga(0) + F_i(+1) → Li_Ga–F_i(+1)", "binding_eV": {"HSE06": 2.17, "r2SCAN": 1.97, "r2SCAN_in_the_large_cell": 2.02}}, {"reaction": "Li_Ga(-1) + F_i(+1) → Li_Ga–F_i(0)", "binding_eV": {"HSE06": 2.38, "r2SCAN": 2.29, "r2SCAN_in_the_large_cell": 2.3}}, {"reaction": "Li_Ga(-1) + F_i(0) → Li_Ga–F_i(-1)", "binding_eV": {"HSE06": 2.14, "r2SCAN": 1.81, "r2SCAN_in_the_large_cell": 1.8}}, {"reaction": "Li_Ga(-1) + F_i(-1) → Li_Ga–F_i(-2)", "binding_eV": {"HSE06": 0.65, "r2SCAN": 0.57, "r2SCAN_in_the_large_cell": 0.57}}, {"reaction": "Li_Ga(-2) + F_i(-1) → Li_Ga–F_i(-3)", "binding_eV": {"HSE06": -0.55, "r2SCAN": -0.56, "r2SCAN_in_the_large_cell": -0.55}}], "by_fermi_level_in_HSE06": [{"fermi_level": "the valence band's top", "reaction": "Li_Ga(+1) + F_i(+1) + e⁻ → Li_Ga–F_i(+1)", "doubt": "Undecided, since in HSE06 it would move by -0.7 eV with the rearranged states that aren't counted.", "binding_eV": {"HSE06": 2.13}}, {"fermi_level": "mid-gap", "reaction": "Li_Ga(-2) + F_i(-1) → Li_Ga–F_i(-1) + 2 e⁻", "binding_eV": {"HSE06": 0.79}}, {"fermi_level": "the conduction band's bottom", "reaction": "Li_Ga(-2) + F_i(-1) → Li_Ga–F_i(-3)", "binding_eV": {"HSE06": -0.55}}], "between_neutral_defects_in_HSE06": {"binding_eV": {"HSE06": 2.57}, "with_their_carriers_in_the_crystal": []}}, "stable_charges_in_HSE06": [1, 0, -1, -2, -3], "charge_transition_levels": [{"transition": "(+1/0)", "above_valence_band_eV": {"HSE06": 0.38, "r2SCAN": -0.06, "r2SCAN_in_the_large_cell": -0.04}, "below_conduction_band_in_HSE06_eV": 2.81}, {"transition": "(0/-1)", "above_valence_band_eV": {"HSE06": 1.02, "r2SCAN": 0.53, "r2SCAN_in_the_large_cell": 0.54}, "below_conduction_band_in_HSE06_eV": 2.18}, {"transition": "(-1/-2)", "above_valence_band_eV": {"HSE06": 2.16, "r2SCAN": 1.39, "r2SCAN_in_the_large_cell": 1.38}, "below_conduction_band_in_HSE06_eV": 1.03}, {"transition": "(-2/-3)", "above_valence_band_eV": {"HSE06": 2.38, "r2SCAN": 1.85, "r2SCAN_in_the_large_cell": 1.84}, "below_conduction_band_in_HSE06_eV": 0.82}], "parts_alone": {"Li_Ga": {"stable_charges_in_HSE06": [1, 0, -1, -2], "charge_transition_levels": [{"transition": "(+1/0)", "above_valence_band_eV": {"HSE06": 0.05, "r2SCAN": -0.15, "r2SCAN_in_the_large_cell": -0.08}, "below_conduction_band_in_HSE06_eV": 3.15}, {"transition": "(0/-1)", "above_valence_band_eV": {"HSE06": 0.59, "r2SCAN": 0.26, "r2SCAN_in_the_large_cell": 0.24}, "below_conduction_band_in_HSE06_eV": 2.61}, {"transition": "(-1/-2)", "above_valence_band_eV": {"HSE06": 1.17, "r2SCAN": 0.72, "r2SCAN_in_the_large_cell": 0.72}, "below_conduction_band_in_HSE06_eV": 2.03}]}, "F_i": {"stable_charges_in_HSE06": [1, -1], "charge_transition_levels": [{"transition": "(+1/-1)", "above_valence_band_eV": {"HSE06": 0.73, "r2SCAN": 0.1, "r2SCAN_in_the_large_cell": 0.1}, "below_conduction_band_in_HSE06_eV": 2.47}], "levels_of_metastable_charges_between": [{"transition": "(+1/0)", "above_valence_band_eV": {"HSE06": 0.78, "r2SCAN": 0.05, "r2SCAN_in_the_large_cell": 0.05}, "below_conduction_band_in_HSE06_eV": 2.42}, {"transition": "(0/-1)", "above_valence_band_eV": {"HSE06": 0.67, "r2SCAN": 0.16, "r2SCAN_in_the_large_cell": 0.14}, "below_conduction_band_in_HSE06_eV": 2.52}]}}, "states": [{"method": "HSE06", "charge": 2, "stable_for_fermi_levels_eV": null, "net_spin_μB": 1, "structure": "One Li lies 0.99 Å from a 4-fold site of Ga, with 1 F at 1.76 Å, 4 N at 2.10 to 2.18 Å and 3 Ga at 2.58 to 2.59 Å. One F lies 0.77 Å from a 4-fold site of Ga, with 1 N at 1.46 Å and 1 Li at 1.76 Å. Those two atoms are 1.76 Å apart. Its largest moments, in μB, are 0.80 on N, 0.79 on N and -0.79 on N. With opposed moments it may be a broken-symmetry stand-in, in which case the true spin state and the gaps to other spins may differ.", "energy_eV": {"HSE06": 2776.528}, "of_which_Kumagai_Oba_correction_eV": 0.542}, {"method": "HSE06", "charge": 1, "stable_for_fermi_levels_eV": [0.0, 0.38], "net_spin_μB": 0, "structure": "One Li lies 0.85 Å from a 4-fold site of Ga, with 1 F at 1.76 Å, 4 N at 1.87 to 2.33 Å and 3 Ga at 2.55 to 2.69 Å. One F lies 0.93 Å from a 4-fold site of Ga, with 1 N at 1.46 Å and 1 Li at 1.76 Å. Those two atoms are 1.76 Å apart. Its largest moments, in μB, are -0.80 on N and 0.80 on N. With opposed moments it may be a broken-symmetry stand-in, in which case the true spin state and the gaps to other spins may differ.", "energy_eV": {"HSE06": 2776.438}, "of_which_Kumagai_Oba_correction_eV": 0.109, "nearest_atoms": ["Li 0.00 0.25 -0.84", "F 0.00 -0.25 0.84", "N 0.00 0.09 2.26", "N 0.00 2.12 -0.72", "N -1.84 -0.90 -0.76", "N 1.84 -0.91 -0.76", "N 0.00 0.17 -3.18", "Ga 0.00 2.09 -2.61", "Ga -1.69 -0.83 2.70", "Ga 1.69 -0.83 2.70", "Ga -1.63 -0.78 -2.72", "Ga 1.63 -0.78 -2.72"], "next_state_found": {"method": "HSE06", "higher_by_eV": {"HSE06": 0.01}, "net_spin_μB": 2, "structure": "One Li lies 0.85 Å from a 4-fold site of Ga, with 1 F at 1.75 Å, 4 N at 1.87 to 2.34 Å and 3 Ga at 2.55 to 2.69 Å. One F lies 0.93 Å from a 4-fold site of Ga, with 1 N at 1.46 Å and 1 Li at 1.75 Å. Those two atoms are 1.75 Å apart. Its largest moments, in μB, are 0.80 on N and 0.80 on N."}}, {"method": "HSE06", "charge": 0, "stable_for_fermi_levels_eV": [0.38, 1.02], "net_spin_μB": 1, "structure": "One F lies between the sites, with 1 N at 1.45 Å and 1 Li at 1.74 Å. One Li lies 0.74 Å from a 4-fold site of Ga, with 1 F at 1.74 Å, 3 N at 1.88 to 2.39 Å and 2 Ga at 2.63 Å. Those two atoms are 1.74 Å apart. Its largest moments, in μB, are 0.82 on N.", "energy_eV": {"HSE06": 2776.82}, "of_which_Kumagai_Oba_correction_eV": 0, "nearest_atoms": ["F 0.29 0.17 0.80", "Li -0.29 -0.17 -0.80", "N -0.04 -0.03 2.20", "N -1.81 0.94 -0.83", "N -0.08 -2.04 -0.83", "N 1.78 1.02 -0.89", "Ga 1.63 0.93 2.64", "N -0.10 -0.06 -3.31", "Ga -1.73 0.90 -2.72", "Ga -0.08 -1.96 -2.72"], "next_state_found": {"method": "HSE06", "higher_by_eV": {"HSE06": 0.08}, "net_spin_μB": 1, "structure": "One Li lies 0.67 Å from a 4-fold site of Ga, with 1 F at 1.70 Å, 2 N at 1.86 Å and 2 Ga at 2.70 Å. One F lies between the sites, with 1 N at 1.46 Å and 1 Li at 1.70 Å. Those two atoms are 1.70 Å apart. Its largest moments, in μB, are 0.81 on N."}}, {"method": "HSE06", "charge": -1, "stable_for_fermi_levels_eV": [1.02, 2.16], "net_spin_μB": 0, "structure": "One F lies between the sites, with 1 N at 1.43 Å and 1 Li at 1.73 Å. One Li lies 0.71 Å from a 4-fold site of Ga, with 1 F at 1.73 Å, 4 N at 1.96 to 2.52 Å and 3 Ga at 2.67 to 2.72 Å. Those two atoms are 1.73 Å apart.", "energy_eV": {"HSE06": 2777.841}, "of_which_Kumagai_Oba_correction_eV": 0.221, "nearest_atoms": ["F -0.15 0.08 0.85", "Li 0.15 -0.08 -0.85", "N 0.13 -0.07 2.25", "N 1.85 0.91 -0.87", "N 0.14 -2.04 -0.88", "N -1.60 0.93 -0.93", "Ga -1.56 0.91 2.59", "N 0.14 -0.07 -3.37", "Ga 1.76 0.87 -2.75", "Ga 0.14 -1.95 -2.76", "Ga 0.14 -2.01 2.52", "Ga 1.82 0.89 2.52", "Ga -1.49 0.87 -2.79"], "next_state_found": {"method": "HSE06", "higher_by_eV": {"HSE06": 0.05}, "net_spin_μB": 0, "structure": "One Li lies 0.63 Å from a 4-fold site of Ga, with 1 F at 1.71 Å, 3 N at 1.94 to 2.02 Å and 1 Ga at 2.72 Å. One F lies between the sites, with 1 N at 1.44 Å and 1 Li at 1.71 Å. Those two atoms are 1.71 Å apart."}}, {"method": "HSE06", "charge": -2, "stable_for_fermi_levels_eV": [2.16, 2.38], "net_spin_μB": 1, "structure": "One F lies between the sites, with 1 Li at 1.76 Å, 6 N at 2.18 to 2.76 Å and 4 Ga at 2.20 to 2.43 Å. One Li lies 0.38 Å from a 4-fold site of Ga, with 1 F at 1.76 Å and 3 N at 2.01 to 2.06 Å. Those two atoms are 1.76 Å apart. Its largest moments, in μB, are 0.80 on N.", "energy_eV": {"HSE06": 2780.005}, "of_which_Kumagai_Oba_correction_eV": 0.768, "nearest_atoms": ["F 0.00 0.63 0.61", "Li 0.00 -0.63 -0.61", "N 0.00 -2.62 -0.90", "N 1.81 0.25 -1.03", "N -1.81 0.25 -1.04", "N 0.00 -0.81 2.25", "Ga 1.56 1.94 -0.23", "Ga -1.56 1.94 -0.23", "Ga -1.62 0.23 2.37", "Ga 1.62 0.23 2.38", "N -1.65 2.07 1.75", "N 1.65 2.07 1.76"], "next_state_found": {"method": "HSE06", "higher_by_eV": {"HSE06": 0.02}, "net_spin_μB": 1, "structure": "One F lies between the sites, with 1 Li at 1.72 Å, 2 Ga at 1.93 to 2.17 Å and 4 N at 2.23 to 2.50 Å. One Li lies 0.37 Å from a 4-fold site of Ga, with 1 F at 1.72 Å and 3 N at 1.98 to 2.09 Å. Those two atoms are 1.72 Å apart. Its largest moments, in μB, are 0.83 on N."}}, {"method": "HSE06", "charge": -3, "stable_for_fermi_levels_eV": [2.38, 3.2], "net_spin_μB": 0, "structure": "One F lies between the sites, with 1 Li at 1.79 Å, 4 Ga at 1.97 to 2.55 Å and 6 N at 2.36 to 2.48 Å. One Li lies on a 4-fold site of Ga, with 1 F at 1.79 Å and 4 N at 2.06 to 2.30 Å. Those two atoms are 1.79 Å apart.", "energy_eV": {"HSE06": 2782.383}, "of_which_Kumagai_Oba_correction_eV": 1.643, "nearest_atoms": ["F 0.00 0.82 0.37", "Li 0.00 -0.82 -0.37", "Ga 1.55 1.82 -0.33", "Ga -1.55 1.82 -0.34", "N 0.00 -2.77 -1.00", "N 1.83 0.11 -1.10", "N -1.83 0.11 -1.11", "N 0.00 -0.96 1.93", "N -1.66 1.93 1.67", "N 1.67 1.93 1.68", "N 0.00 2.87 -1.03", "Ga -1.56 0.04 2.23", "Ga 1.56 0.04 2.23", "Ga 0.00 2.77 2.23"], "next_state_found": {"method": "HSE06", "higher_by_eV": {"HSE06": 0.2}, "net_spin_μB": 0, "structure": "One Li lies on a 4-fold site of Ga, with 4 N at 2.06 to 2.12 Å and 1 F at 2.48 Å. One F lies between the sites, with 5 Ga at 1.96 to 2.53 Å, 6 N at 2.31 to 2.45 Å and 1 Li at 2.48 Å. Those two atoms are 2.48 Å apart."}}], "search": {"charges_tried": [-5, -4, -3, -2, -1, 0, 1, 2, 3], "r2SCAN_relaxations_in_the_small_cell": 485, "r2SCAN_relaxations_in_the_main_cell": 58, "HSE06_relaxations": 44}, "host_crystal": {"lattice": "relaxed in r²SCAN", "primitive_cell_Å": ["3.1830 0.0000 0.0000", "-1.5915 2.7566 0.0000", "0.0000 0.0000 5.1833"], "atoms_Å": ["Ga 0.0000 1.8377 0.0001", "Ga 1.5915 0.9189 2.5917", "N 0.0000 1.8377 1.9530", "N 1.5915 0.9189 4.5447"], "static_permittivity_in_r2SCAN_xx_yy_zz": [9.6, 9.6, 10.6], "supercells": {"small": {"atoms": 72, "nearest_image_Å": 9.9}, "main": {"atoms": 156, "nearest_image_Å": 12.6, "matrix": [[3, -1, 1], [-2, -3, 2], [1, -2, -2]], "k_point": [0.23, 0.27, 0.25]}, "large": {"atoms": 312, "nearest_image_Å": 16.4}}}, "notes_on_the_results": {"notes_with_values_in_HSE06_unless_they_name_another_method": ["Li_Ga–F_i(+1) is metastable: in r²SCAN the same atoms are 2.16 eV lower as another defect, which isn't counted and wasn't itself searched. There: One Li lies 0.32 Å from a 4-fold site of Ga, with 4 N at 1.91 to 2.37 Å and 1 F at 2.04 Å. One F lies on a 4-fold site of N, with 1 Li at 2.04 Å and 3 Ga at 2.05 to 2.28 Å. One N lies 0.98 Å from a 4-fold site of N, with 1 N at 1.25 Å, 2 Ga at 1.95 to 2.27 Å and 1 Li at 2.03 Å. Of the host's other atoms, these have drawn apart: N–Ga from 1.95 to 2.67 Å.", "Li_Ga–F_i(+1) has another spin within 0.1 eV, so its spin is undecided.", "Li_Ga–F_i(0) is metastable: in r²SCAN the same atoms are 0.32 eV lower as another defect, which isn't counted and wasn't itself searched. There: One Li lies on a 4-fold site of Ga, with 4 N at 1.92 to 2.31 Å and 1 F at 2.15 Å. One F lies on a 4-fold site of N, with 3 Ga at 2.11 to 2.16 Å and 1 Li at 2.15 Å. One N lies 0.89 Å from a 4-fold site of N, with 1 N at 1.34 Å, 2 Ga at 1.84 to 2.19 Å and 1 Li at 1.92 Å. Of the host's other atoms, these have drawn apart: N–Ga from 1.95 to 2.71 Å. Its largest moments, in μB, are 0.45 on N and 0.36 on N.", "In r²SCAN, at some Fermi levels, the atoms of Li_Ga–F_i are lower as another defect of charge +3, which isn't counted. There: One N lies 0.93 Å from a 4-fold site of Ga, with 1 N at 1.13 Å and 1 Li at 1.82 Å. One Li lies 0.90 Å from a 4-fold site of Ga, with 3 N at 1.82 to 1.95 Å, 1 F at 2.00 Å and 2 Ga at 2.58 to 2.73 Å. One F lies on a 4-fold site of N, with 1 Li at 2.00 Å, 3 Ga at 2.11 to 2.19 Å and 1 N at 2.59 Å.", "Li_Ga(+1) has another spin within 0.1 eV, so its spin is undecided.", "Li_Ga(+3) has a state in which atoms of the host have joined or left their sites to take the further holes, which isn't counted. It would lie under the less positive charges for a Fermi level below 0.22 eV.", "Li_Ga(+4) has a state in which atoms of the host have joined or left their sites to take the further holes, which isn't counted. It would lie under the less positive charges for a Fermi level below 0.18 eV.", "In r²SCAN, at some Fermi levels, the atoms of F_i are lower as another defect of charge +2, which isn't counted. There: One N lies between the sites, with 1 N at 1.38 Å and 2 Ga at 1.82 to 2.11 Å. One F lies 0.53 Å from a 4-fold site of N, with 4 Ga at 2.00 to 2.55 Å and 1 N at 2.40 Å. Those two atoms are 2.40 Å apart. Of the host's other atoms, these have drawn apart: N–Ga from 1.95 to 2.65 Å. Its largest moments, in μB, are 0.63 on N and 0.22 on N."]}, "run_times": ["search of many r²SCAN relaxations, four at a time, in the small cell, 13 runs (72 to 73 atoms): 480 to 1,618 s each on 16 vCPUs (AMD EPYC).", "r²SCAN relaxation, in the main cell, 59 runs: 49 to 355 s each on 8 vCPUs (AMD EPYC, Intel Xeon).", "HSE06 band edges, in the primitive cell (4 atoms): 11 s on 32 vCPUs (AMD EPYC).", "r²SCAN band edges, in the primitive cell, 2 runs (4 atoms): 6 to 9 s each on 32 vCPUs (AMD EPYC).", "HSE06 relaxation, in the main cell, 45 runs: 6 to 26 s each on one H100.", "r²SCAN relaxation, in the large cell: 58 s on 32 vCPUs (AMD EPYC).", "r²SCAN relaxation, in the large cell, 6 runs: 6 to 12 s each on one H100."]}